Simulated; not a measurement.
{"formula": "Sb8Se3S9", "space_group": "P-1", "property": "point defect", "of": {"defect": "Te on Sb's site", "site": ["Sb", "2i", 0.0511, 0.4671, 0.3536]}, "method": {"name": "HSE06 supercell at one k-point, with the atoms held where r²SCAN+rVV10 left them after a search in PBEsol, and corrected for its size", "program": "VASP 6.6.1, with our DFT code for the band gap and the permittivities, and pydefect 0.10.1 for the correction", "known_error": "Twenty donors' levels were 0.13 eV from measured ones on average, but the eight deeper than 0.1 eV were 0.3 off and the worst 1.2."}, "notes": ["Charges from +1 to −1 were calculated, in a supercell of 80 atoms whose images lie 12.2 Å apart. There, at one mean-value k-point, away from Γ, VASP relaxed twelve defect structures with PBEsol, and then, with r²SCAN+rVV10, the best at each charge that the defect held. A relaxation stops, often at its first step in the second functional, once it is predicted to gain under 4 meV more in the first or 8 meV in the second, and that gain is counted. One that runs out of steps may have up to 50 meV left. The size correction (after Kumagai and Oba) uses a static permittivity of 12 to 106 by axis. Of three sites it is on the one that is lowest at a charge of +1, by 0.02 and 0.07 eV in PBEsol. Its other charges were started only there, and on another site its levels may differ. Of the eight sites that Sb has, only three were calculated.", "Only the nearest neighbours are listed, so longer bonds may be left out.", "The remaining notes are on the crystal's structure and ground state.", "The gap in r²SCAN+rVV10 is typically 20 to 30% too narrow, by our tests."], "values": {"host_band_gap_eV": 1.68, "stable_charges": [1, -1], "transition_levels": [{"charges": "+1/-1", "above_valence_band_eV": 0.99, "below_conduction_band_eV": 0.69}]}, "structure": {"cell": {"a": 7.746, "b": 11.295, "c": 12.222, "alpha": 90.31, "beta": 108.35, "gamma": 90}, "sites": [["Sb", "2i", 0.0511, 0.4671, 0.3536], ["Sb", "2i", 0.113, 0.3342, 0.9701], ["Sb", "2i", 0.1396, 0.8228, 0.5312], ["Sb", "2i", 0.2049, 0.96, 0.1508], ["Sb", "2i", 0.3083, 0.0334, 0.8532], ["Sb", "2i", 0.3606, 0.168, 0.473], ["Sb", "2i", 0.3928, 0.6721, 0.0293], ["Sb", "2i", 0.4448, 0.5336, 0.6462], ["Se", "2i", 0.0186, 0.1958, 0.7832], ["Se", "2i", 0.0961, 0.8691, 0.944], ["Se", "2i", 0.2711, 0.3048, 0.2863], ["S", "2i", 0.0633, 0.0613, 0.3783], ["S", "2i", 0.1461, 0.3757, 0.5458], ["S", "2i", 0.187, 0.5591, 0.1204], ["S", "2i", 0.2284, 0.6893, 0.7044], ["S", "2i", 0.3143, 0.4431, 0.8739], ["S", "2i", 0.3492, 0.6203, 0.4515], ["S", "2i", 0.3983, 0.1231, 0.0468], ["S", "2i", 0.4345, 0.9414, 0.6212], ["S", "2i", 0.4776, 0.8063, 0.2051]], "relaxed_in": "r²SCAN+rVV10", "starting_structure": "an ordered model of a disordered alloy, made by putting other elements into a structure from the Materials Project or the Crystallography Open Database and relaxing it with the learned potential PET-OMat"}, "ground_state": {"method": "r²SCAN+rVV10", "program": "our DFT code", "energy_above_hull_meV_per_atom": 4, "magnetic_order": "none"}, "notes_on_the_results": {"notes": ["VASP then ran HSE06 on four of the defect's structures and on the perfect cell, with the atoms held. Those are the states that were stable in r²SCAN or might become so, and the hybrid hasn't tested any other charge. The valence-band top is the perfect cell's highest level, moved by r²SCAN's step from its k-point to the true top, and the gap of 1.7 eV is HSE06's by our DFT code. These values leave out spin–orbit coupling, which narrows the ground state's gap by 0.04 eV.", "As the Fermi level rises through the gap, the defect's charge goes from +1 to −1. (+1/−1) lies 0.99 eV above the valence-band top and 0.69 eV below the conduction-band bottom. It takes more than one electron at once (negative U), and there the charge 0 lies 0.45 eV higher.", "Counting from the valence-band top, the study from r²SCAN+rVV10's energies, in the same gap, has (+1/−1) at 0.95 eV.", "At a charge of +1, it has 4 S at 2.38 to 2.84 Å and 1 Se at 2.72 Å, where Sb had 4 S at 2.46 to 2.86 Å and 1 Se at 2.79 Å. At a charge of −1, it has 1 S at 2.43 Å and 1 Se at 2.58 Å, where Sb had 4 S at 2.46 to 2.86 Å and 1 Se at 2.79 Å (of which 3 S are now 3.49 to 3.91 Å away), and lies 1.2 Å off the site."]}, "run_times": {"this_property": ["Our DFT code, r²SCAN single point, 2 runs (40 atoms): 12 s (12 k-points) and 31 s (45 k-points) on 16 vCPUs (AMD EPYC).", "Our DFT code, r²SCAN single point with band energies, 6 runs (40 atoms): from 18 s (12 k-points, bands at 15 k-points) to 62 s (12 k-points, bands at 69 k-points) on 16 vCPUs (AMD EPYC), summing to 3.8 min.", "Our DFT code, HSE06 single point with band energies (40 atoms, 6 k-points, bands at 5 k-points): 7.8 min on 32 vCPUs (AMD EPYC).", "Our DFT code, r²SCAN DFPT Γ-point phonons, permittivity and Born charges with their ground state (40 atoms, 24 k-points, further k-points of its own for the field's response): 13 min on 16 vCPUs (AMD EPYC).", "Our DFT code, r²SCAN DFPT Γ-point phonons with their ground state (40 atoms, 90 k-points): 33 min on 16 vCPUs (AMD EPYC).", "pydefect, finite-size charge corrections, 22 runs: 2 to 5 s each on 4 vCPUs (AMD EPYC), summing to 72 s.", "Its runs, timed or not, include those on the perfect crystal, and the semilocal search for the defect's structures."]}}